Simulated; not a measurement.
{"formula": "MgCdZn2Te4", "space_group": "I-42m", "property": "point defect", "of": {"defect": "Al on Mg's site"}, "method": {"name": "r²SCAN+rVV10 supercell at one k-point, searched from several starting structures in PBEsol, corrected for its size, and set against HSE06's band edges", "program": "VASP 6.6.1, with our DFT code for the band edges and the permittivity, and pydefect 0.10.1 for the correction"}, "notes": ["Charges from +1 to −1 were calculated, in a supercell of 48 atoms whose images lie 11.7 Å apart. There, at one mean-value k-point, away from Γ, VASP relaxed 13 defect structures with PBEsol, and then, with r²SCAN+rVV10, the best at each charge that the defect held. A relaxation stops, often at its first step in the second functional, once it is predicted to gain under 4 meV more in the first or 8 meV in the second, and that gain is counted. One that runs out of steps may have up to 50 meV left. The size correction (after Kumagai and Oba) uses a static permittivity of 9.5 to 9.6 by axis.", "Only the nearest neighbours are listed, so longer bonds may be left out.", "The remaining notes are on the crystal's structure and ground state.", "The gap in r²SCAN+rVV10 is typically 20 to 30% too narrow, by our tests.", "With spin–orbit coupling a gap in r²SCAN+rVV10 is usually too narrow, so it needn't be nearer the real one than the gap without."], "values": {"host_band_gap_eV": 2.24, "stable_charges": [1, 0], "transition_levels": [{"charges": "+1/0", "above_valence_band_eV": 2.22, "below_conduction_band_eV": 0.02, "kind": "shallow donor"}], "formation_energy_with_fermi_level_at_valence_band_top_eV": {"+1": -1.1, "0": 1.11, "-1": 3.58}, "formation_energy_with_fermi_level_in_mid_gap_eV": 0.01, "growth_for_these_energies": {"favours_the_defect": "most", "chemical_potentials_from_elements_at_0_K_eV": {"Al": 0.0, "Mg": -1.11}, "in_equilibrium_with": ["the phases into which the crystal would decompose, in its place", "elemental Al", "solid CdTe from the Materials Project", "solid MgTe from the Materials Project", "solid CdAl₂Te₄ from the Materials Project"]}}, "structure": {"cell": {"a": 6.249, "c": 12.684}, "sites": [["Mg", "2a", 0, 0, 0], ["Cd", "2b", 0, 0, 0.5], ["Zn", "4d", 0, 0.5, 0.25], ["Te", "8i", 0.2469, 0.2469, 0.134]], "relaxed_in": "r²SCAN+rVV10", "starting_structure": "a calculated one from the Alexandria database"}, "ground_state": {"method": "r²SCAN+rVV10", "program": "our DFT code", "energy_above_hull_meV_per_atom": 17, "magnetic_order": "none"}, "notes_on_the_results": {"notes": ["Aligned by the mean electrostatic potential, HSE06's valence-band top lies 0.25 eV below r²SCAN+rVV10's, and its conduction-band bottom 0.18 eV above r²SCAN+rVV10's, whose gap is 1.81 eV with the supercell's settings. These values leave out spin–orbit coupling, which narrows the ground state's gap by 0.27 eV. Unless it is said below, a deep level stays put while those edges move, so its depth changes by that edge's shift.", "The level (+1/0) is shallow: no deeper state of its electron was found by a search that began in PBEsol, and a hydrogen-like model with a calculated band mass of 0.15 free-electron masses binds it by roughly 0.022 eV. No negative state was found to be stable in the gap (though the crossing (+1/−1) lies only 0.10 eV inside the conduction band).", "At a charge of +1, it has 4 Te at 2.65 Å, where Mg had 4 Te at 2.77 Å.", "At a charge of −1 it or the atoms near it can rearrange, but the best such structure that was found misses being stable by 0.23 eV where it comes nearest: it has 3 Te at 2.77 to 2.88 Å, 1 Cd at 2.92 Å and 2 Zn at 3.10 to 3.13 Å, where Mg had 4 Te at 2.77 Å (of which 1 Te is now 4.30 Å away), and lies 1.9 Å off the site.", "These energies put the crystal 17 meV per atom above its competing phases of other formulas, which is within the functional's error, so it is taken as level with them, which narrows the chemical potentials' range or fixes them.", "With the Fermi level less than 1.10 eV above the valence-band top its energy is below zero, so it would form until it had pushed the Fermi level back."], "on_the_method": {"known_error": "Twenty donors' levels were 0.15 eV from measured ones on average, but the seven deeper than 0.1 eV were 0.4 off and the worst 1.4; formation energies were 0.5 eV off for Schottky and Frenkel pairs, nearly all in halides, and a like calculation of neutral oxygen vacancies was 0.8 eV off."}}, "run_times": {"this_property": ["Our DFT code, r²SCAN single point, 2 runs (8 atoms): 4 s (36 k-points) and 11 s (147 k-points) on 4 vCPUs.", "Our DFT code, r²SCAN single point with band energies, 2 runs (8 atoms, 36 k-points): 6 s (bands at 17 k-points) and 15 s (bands at 39 k-points) on 4 vCPUs (AMD EPYC).", "Our DFT code, HSE06 single point with band energies (8 atoms, 75 k-points, bands at 3 k-points): 95 s on 16 vCPUs (AMD EPYC).", "Our DFT code, r²SCAN single point with band energies (8 atoms, 75 k-points, bands at 4 k-points): 10 s on 4 vCPUs (AMD EPYC).", "Our DFT code, r²SCAN DFPT Γ-point phonons, permittivity and Born charges with their ground state (8 atoms, 75 k-points, 6×6×6 k-mesh for the density and further k-points of its own for the field's response): 44 s on 16 vCPUs (AMD EPYC).", "pydefect, finite-size charge corrections, 15 runs: 2 to 3 s each on 4 vCPUs (AMD EPYC), summing to 34 s.", "Its runs, timed or not, include those on the perfect crystal, and any on an element, but not those behind its hull of competing phases."]}}